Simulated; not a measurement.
{"formula": "Li5NbO5", "space_group": "C2/m", "property": "band gap", "method": {"name": "HSE06, without phonons or spin–orbit coupling, but for the values that name the coupling", "program": "dft", "known_error": "In our tests on 35 oxides of early transition metals to which it gave over 4 eV, HSE06's gap was always wider than the measured one, mostly an edge of absorption, by 1.0 eV on average."}, "notes": ["HSE06's band edges were sought on its k-mesh, at points where the ground state's bands lie at or near their edges, and where its own levels pointed to a narrower gap. So a place that symmetry doesn't fix is usually taken from those bands, and is only rough.", "Coordinates of k are in the reciprocal axes of the conventional cell."], "caution": "The crystal's structure or ground state is in some doubt; see the notes after the results.", "structure": {"cell": {"a": 9.672, "b": 4.01, "c": 5.787, "beta": 108.76}, "sites": [["Li", "2a", 0, 0, 0], ["Li", "4i", 0.2875, 0, 0.1555], ["Li", "4i", 0.3091, 0, 0.6384], ["Nb", "2c", 0, 0, 0.5], ["O", "2d", 0, 0.5, 0.5], ["O", "4i", 0.1462, 0, 0.3263], ["O", "4i", 0.1576, 0, 0.8179]], "relaxed_in": "r²SCAN", "starting_structure": "a calculated one from the Materials Project"}, "values": {"band_gap_eV": 4.63, "gap_type": "indirect", "valence_top_at": "near k = (0, 0.56, 0)", "conduction_bottom_at": "Γ", "least_direct_gap_eV": 4.77, "least_direct_gap_at": "Γ", "band_gap_with_spin_orbit_eV": 4.63}, "ground_state": {"method": "r²SCAN", "program": "dft", "energy_above_hull_meV_per_atom": 10, "band_gap_eV": 3.59, "magnetic_order": "none"}, "notes_on_the_results": {"notes": ["Spin–orbit coupling doesn't change the gap in r²SCAN on this structure, and so is taken not to change HSE06's.", "The remaining notes are on the crystal's structure and ground state.", "Learned potentials relaxed some other structures of this formula and put them higher, and DFT didn't calculate them, so one may still be lower."]}, "run_times": {"this_property": ["HSE06 single point with band energies (11 atoms, 50 k-points, bands at 5 k-points): 17 s on 16 vCPUs (AMD EPYC).", "r²SCAN+SOC single point with band energies (11 atoms, 100 k-points, with a search for the band edges): 43 s on 16 vCPUs (AMD EPYC).", "Together these used 16 vCPU-minutes.", "Of these, the runs added for a study of the band edges with spin–orbit coupling used 11 vCPU-minutes."]}}